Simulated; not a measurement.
{"formula": "Ca2Pt4GaAl3", "space_group": "P-4m2", "property": "Bader charges", "method": {"name": "r²SCAN, with Bader's analysis of the density", "program": "our DFT code", "known_error": "In our tests on over 100 crystals, our DFT code's and VASP's mean charges of an element differed by 0.01 e in the median, and by about 0.3 e at most, in perchlorates, where our DFT code's match a calculation with all the electrons."}, "notes": ["Sites are numbered by element in the order of the structure's list, and are given only where an element's atoms differ by 0.05 e or more.", "A Bader charge is not an oxidation state: in a salt it's usually smaller, and in an alloy it also counts how the atoms share the space.", "Our own script averages the atoms' charges, and gives any maximum of the density on a bond between two like atoms of a non-metal or metalloid to those atoms.", "Electrons between the atoms, as in an electride, count as an atom's unless the density has a maximum there.", "The values leave out spin–orbit coupling."], "values": {"mean_charges_e": {"Ca": 1.46, "Pt": -2.27, "Ga": 0.46, "Al": 1.9}, "charges_of_unlike_sites_e": {"Pt1": -1.96, "Pt2": -1.96, "Pt3": -2.58, "Al1": 1.82, "Al2": 1.94}, "mean_basin_volumes_Å3": {"Ca": 13.5, "Pt": 30.9, "Ga": 14.9, "Al": 7.1}}, "structure": {"cell": {"a": 4.297, "c": 10.127}, "sites": [["Ca", "2g", 0, 0.5, 0.2475], ["Pt", "1a", 0, 0, 0], ["Pt", "1b", 0.5, 0.5, 0], ["Pt", "2g", 0, 0.5, 0.633], ["Ga", "1c", 0.5, 0.5, 0.5], ["Al", "1d", 0, 0, 0.5], ["Al", "2g", 0, 0.5, 0.875]], "relaxed_in": "r²SCAN", "starting_structure": "a calculated one from the Alexandria database"}, "ground_state": {"method": "r²SCAN", "program": "our DFT code", "energy_above_hull_meV_per_atom": 13, "magnetic_order": "none"}, "run_times": {"this_property": ["Our DFT code, r²SCAN single point with Bader charges (10 atoms, 486 k-points): 35 s on 4 vCPUs (AMD EPYC)."]}}